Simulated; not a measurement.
{"formula": "Sr3Fe2O6", "space_group": "I4/mmm", "property": "shifts of the vibrations at Γ with pressure", "method": {"name": "harmonic modes at Γ, from force constants by displacements in r²SCAN+U, in cells with 2% less and more volume, with the shape and atoms relaxed, in the same magnetic order", "program": "The DFT code, with our own scripts for the modes and their slopes", "known_error": "We haven't tested a magnet's slopes against measurement, but in 14 insulators without moments, half of 62 measured slopes, all under 10 cm⁻¹ per GPa, were met within 0.4."}, "notes": ["A Grüneisen parameter is −d ln ν/d ln V, and a slope is that times the frequency over the bulk modulus, both at zero pressure and 0 K.", "In our tests, two codes' Grüneisen parameters differed by up to 0.15 for lines above 170 cm⁻¹, and mostly by up to 0.4 for those from 90 to 150, and none under 90 was compared. For a line near 90 cm⁻¹ that pressure softens fast, they were −5.9 and −4.4.", "Polar modes are taken at their transverse frequencies.", "The magnetic order lowers the symmetry, and so splits some lines. Their means are given.", "The remaining notes are on the crystal's structure and ground state.", "In our tests on oxides, the gap in r²SCAN with a U missed measured ones by 0.5 eV on average, and was about as often too wide as too narrow.", "r²SCAN+U can choose the wrong magnetic order, or give one to a crystal that really has none."], "caution": "The crystal's structure or ground state is in some doubt; see the notes after the results.", "values": {"highest_mode_slope_cm-1_per_GPa": 4.1, "highest_mode_gruneisen_parameter": 0.77, "least_gruneisen_parameter_of_modes_from_50_cm-1": 0.54, "modes": [{"frequency_cm-1": 85, "symmetry": "Eg", "allowed_in": "Raman", "gruneisen_parameter": 1.4, "slope_cm-1_per_GPa": 1.0, "kinetic_energy_and_motion": "Sr 70%, Fe 21%"}, {"frequency_cm-1": 112, "symmetry": "Eu", "allowed_in": "infrared", "gruneisen_parameter": 2.2, "slope_cm-1_per_GPa": 2.0, "kinetic_energy_and_motion": "Sr 94%"}, {"frequency_cm-1": 155, "symmetry": "Eg", "allowed_in": "Raman", "gruneisen_parameter": 2.4, "slope_cm-1_per_GPa": 3.1, "kinetic_energy_and_motion": "O 40%, Fe 34%, Sr 26%"}, {"frequency_cm-1": 166, "symmetry": "Eu", "allowed_in": "infrared", "gruneisen_parameter": 2.0, "slope_cm-1_per_GPa": 2.7, "kinetic_energy_and_motion": "O 46%, Sr 38%, Fe 16%"}, {"frequency_cm-1": 176, "symmetry": "A1g", "allowed_in": "Raman", "gruneisen_parameter": 2.54, "slope_cm-1_per_GPa": 3.7, "kinetic_energy_and_motion": "Sr 72%, Fe 17%"}, {"frequency_cm-1": 178, "symmetry": "A2u", "allowed_in": "infrared", "gruneisen_parameter": 2.52, "slope_cm-1_per_GPa": 3.7, "kinetic_energy_and_motion": "Sr 60%, O 23%, Fe 17%"}, {"frequency_cm-1": 192, "symmetry": "A1g", "allowed_in": "Raman", "gruneisen_parameter": 1.07, "slope_cm-1_per_GPa": 1.7, "kinetic_energy_and_motion": "Fe 59%, Sr 27%"}, {"frequency_cm-1": 207, "symmetry": "A2u", "allowed_in": "infrared", "gruneisen_parameter": 1.89, "slope_cm-1_per_GPa": 3.2, "kinetic_energy_and_motion": "Sr 79%"}, {"frequency_cm-1": 213, "symmetry": "B2u", "allowed_in": "neither Raman nor infrared", "gruneisen_parameter": 1.81, "slope_cm-1_per_GPa": 3.2, "kinetic_energy_and_motion": "O 100%"}, {"frequency_cm-1": 228, "symmetry": "Eu", "allowed_in": "infrared", "gruneisen_parameter": 0.85, "slope_cm-1_per_GPa": 1.6, "kinetic_energy_and_motion": "O 62%, Fe 29%"}, {"frequency_cm-1": 249, "symmetry": "Eg", "allowed_in": "Raman", "gruneisen_parameter": 0.66, "slope_cm-1_per_GPa": 1.4, "kinetic_energy_and_motion": "O 81%, Fe 15%"}, {"frequency_cm-1": 270, "symmetry": "B1g", "allowed_in": "Raman", "gruneisen_parameter": 1.58, "slope_cm-1_per_GPa": 3.5, "kinetic_energy_and_motion": "O 100%"}, {"frequency_cm-1": 304, "symmetry": "Eu", "allowed_in": "infrared", "gruneisen_parameter": 2.15, "slope_cm-1_per_GPa": 5.4, "kinetic_energy_and_motion": "O 72%, Fe 26%"}, {"frequency_cm-1": 311, "symmetry": "Eg", "allowed_in": "Raman", "gruneisen_parameter": 2.17, "slope_cm-1_per_GPa": 5.5, "kinetic_energy_and_motion": "O 74%, Fe 26%"}, {"frequency_cm-1": 380, "symmetry": "A2u", "allowed_in": "infrared", "gruneisen_parameter": 0.54, "slope_cm-1_per_GPa": 1.7, "kinetic_energy_and_motion": "O 59%, Fe 38%"}, {"frequency_cm-1": 437, "symmetry": "A1g", "allowed_in": "Raman", "gruneisen_parameter": 0.7, "slope_cm-1_per_GPa": 2.5, "kinetic_energy_and_motion": "O 89%"}, {"frequency_cm-1": 535, "symmetry": "Eg", "allowed_in": "Raman", "gruneisen_parameter": 1.95, "slope_cm-1_per_GPa": 8.6, "kinetic_energy_and_motion": "O 96%; stretches Fe–O"}, {"frequency_cm-1": 536, "symmetry": "Eu", "allowed_in": "infrared", "gruneisen_parameter": 1.95, "slope_cm-1_per_GPa": 8.6, "kinetic_energy_and_motion": "O 96%; stretches Fe–O"}, {"frequency_cm-1": 622, "symmetry": "A2u", "allowed_in": "infrared", "gruneisen_parameter": 0.94, "slope_cm-1_per_GPa": 4.8, "kinetic_energy_and_motion": "O 90%; stretches Fe–O"}, {"frequency_cm-1": 648, "symmetry": "A1g", "allowed_in": "Raman", "gruneisen_parameter": 0.77, "slope_cm-1_per_GPa": 4.1, "kinetic_energy_and_motion": "O 85%; stretches Fe–O"}], "bulk_modulus_GPa": 121, "percent_change_of_axes_for_1_percent_of_volume": {"a": 0.31, "c": 0.39}}, "structure": {"cell": {"a": 3.899, "c": 20.017}, "sites": [["Sr", "2a", 0, 0, 0], ["Sr", "4e", 0, 0, 0.1805], ["Fe", "4e", 0, 0, 0.3977], ["O", "4e", 0, 0, 0.3033], ["O", "8g", 0, 0.5, 0.0843]], "relaxed_in": "r²SCAN+U (U = 2.5 eV on Fe)", "starting_structure": "a calculated one from the Materials Project"}, "ground_state": {"method": "r²SCAN+U", "program": "dft", "energy_above_hull_meV_per_atom": 0, "magnetic_order": "antiferromagnetic"}, "notes_on_the_results": {"notes": ["A separate calculation of its harmonic spectrum, by frozen waves, found no imaginary mode at its own wavevectors.", "The remaining notes are on the crystal's structure and ground state.", "Learned potentials relaxed some other structures of this formula and put them higher, and DFT didn't calculate them, so one may still be lower."]}, "run_times": {"this_property": ["r²SCAN+U relaxation in a fixed cell, 6 runs (22 atoms, 128 k-points, spin-polarised): from 14 s (2 steps) to 2.1 min (4 steps) on 16 vCPUs (AMD EPYC), summing to 3.9 min.", "r²SCAN+U finite-difference Γ-point phonons with their ground state, 3 runs (22 atoms, 75 k-points, spin-polarised): 3.5 to 4.2 min each on 16 vCPUs (AMD EPYC), summing to 12 min.", "Together these used 4.1 vCPU-hours."]}}